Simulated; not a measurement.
{"formula": "Sc5CoIn4", "space_group": "P4/mmm", "property": "relaxed structure and formation energy", "method": {"name": "r²SCAN", "program": "dft", "known_error": "On magnetic metals in our tests, it missed measured formation enthalpies by 0.08 eV per atom and volumes by 2% on average. Its competing phases and elements may have used any of our builds. Put on one zero, their energies agreed within 0.13 meV per atom in nine of ten, but about one magnetic run in fifty ended in another state."}, "notes": ["A learned potential took the relaxation's first steps, and DFT finished it. No distortion of lower symmetry was looked for, except any that an order of spins or orbitals brings, so the crystal may be unstable against one.", "The hull is built from a list of measured and predicted phases of these elements, in the same method. Most of those were relaxed by a learned potential and then loosely by DFT, which in a few left the potential's cell as it was.", "In our tests the cohesive energies of 22 transition metals missed by 0.4 eV per atom on average, and a compound carries its elements' errors in proportion.", "The states at the Fermi level are averaged over about 0.1 eV.", "A label such as Sc1 counts that element's sites, in the structure's order.", "The formation energy is relative to hcp Sc (ferromagnetic in r²SCAN, unlike the real metal; the moments lower that metal by about 40 meV per Sc atom), ferromagnetic fcc Co (lower in r²SCAN than its usual form) and tetragonal In.", "Our list of phases has no other structure of this formula, so none was compared.", "r²SCAN puts the magnetic metals Cr, Fe and Co too low in energy beside many of their compounds, so one that has been made can seem unstable, most of all where that element is among its competing phases. In our tests, the formation energies of CoSb, Co₂P, Zr₂Co, HfCo₂, FeGe, FeSi and Cr₃Si lay about 0.1 to 0.2 eV per atom above measured ones, but those of Pt's alloys with Cr or Fe (CrPt₃, FePt, FePt₃ and Fe₃Pt) lay about as far below.", "r²SCAN can give a metal moments that are too large, or that the real one lacks, and can choose the wrong order."], "caution": "Some of these results are doubtful; see the notes after them.", "structure": {"cell": {"a": 3.249, "c": 19.94}, "sites": [["Sc", "1a", 0, 0, 0], ["Sc", "2g", 0, 0, 0.2141], ["Sc", "2g", 0, 0, 0.4247], ["Co", "1d", 0.5, 0.5, 0.5], ["In", "2h", 0.5, 0.5, 0.1069], ["In", "2h", 0.5, 0.5, 0.3188]], "relaxed_in": "r²SCAN", "before_relaxation": {"source": "a calculated one from the Alexandria database", "space_group": "P4/mmm", "cell": {"a": 3.222, "c": 20.267}, "sites": [["Sc", "1a", 0, 0, 0], ["Sc", "2g", 0, 0, 0.2125], ["Sc", "2g", 0, 0, 0.4256], ["Co", "1d", 0.5, 0.5, 0.5], ["In", "2h", 0.5, 0.5, 0.1061], ["In", "2h", 0.5, 0.5, 0.3175]]}}, "values": {"formation_energy_eV_per_atom": -0.519, "energy_above_hull_meV_per_atom": 3, "cohesive_energy_eV_per_atom": 3.97, "band_gap_eV": 0.0, "states_at_fermi_level_per_eV_per_atom": 0.43, "unenhanced_sommerfeld_coefficient_mJ_per_K2_per_mol_of_atoms": 1.02, "density_g_per_cm3": 5.86, "volume_Å3_per_atom": 21.05, "magnetic_order": "ferrimagnetic", "kind_of_order_is_decided_in_this_method": false, "net_moment_μB_per_formula_unit": 0.16, "dimensions_of_bonding": 3, "is_polar": false, "nearest_neighbours_Å": {"Sc–Co": 2.74, "Sc–In": 3.1}, "neighbours": {"Sc1": "8 In at 3.13 Å and 4 Sc at 3.25 Å [cuboctahedron]", "Sc2": "8 In (4 at 3.10 and 4 at 3.14 Å) and 4 Sc at 3.25 Å [cuboctahedron]", "Sc3": "4 Co at 2.74 Å, 5 Sc (1 at 3.00 and 4 at 3.25 Å) and 4 In at 3.12 Å", "Co": "8 Sc at 2.74 Å [cube]", "In1": "8 Sc (4 at 3.13 and 4 at 3.14 Å) and 4 In at 3.25 Å [cuboctahedron]", "In2": "8 Sc (4 at 3.10 and 4 at 3.12 Å) and 4 In at 3.25 Å"}, "shortest_distances_of_other_pairs_Å": {"Co–Co": 3.25, "Co–In": 3.61}, "lowest_mixture_of_other_formulas": [{"formula": "Sc3CoIn2", "space_group": "P4/mmm", "share_of_atoms": 0.6, "formation_energy_eV_per_atom": -0.5, "structure_is_by_analogy": true}, {"formula": "ScIn", "space_group": "P4/mmm", "share_of_atoms": 0.4, "formation_energy_eV_per_atom": -0.556, "structure_is_from": "the Materials Project"}], "energy_above_that_mixture_meV_per_atom": 3}, "notes_on_the_results": {"notes": ["The relaxed crystal is itself among the listed phases, one from Alexandria.", "The magnetic order is undecided, since the lowest states are too close to rank with confidence."]}, "run_times": {"relaxation_and_ground_state": ["The learned potential PET-OMat, first guess at the structure, which DFT may not use (10 atoms): 7 s on 4 vCPUs (AMD EPYC).", "r²SCAN single point, 6 runs (10 atoms): from 11 s (50 k-points, spin-polarised) to 25 s (288 k-points, spin-polarised, light settings) on 4 vCPUs (AMD EPYC), summing to 1.8 min.", "r²SCAN single point, 9 runs (spin-polarised): from 14 s (10 atoms, 484 k-points) to 71 s (40 atoms, 72 k-points, light settings) on 16 vCPUs (AMD EPYC), summing to 4.2 min.", "r²SCAN relaxation, 3 runs (spin-polarised): from 19 s (10 atoms, 196 k-points, 6 steps) to 31 s (20 atoms, 128 k-points, 3 steps) on 16 vCPUs (AMD EPYC), summing to 76 s.", "r²SCAN single point with band energies (10 atoms, 484 k-points, bands at 126 k-points, spin-polarised): 21 s on 16 vCPUs (AMD EPYC).", "Together these used 1.7 vCPU-hours."]}}